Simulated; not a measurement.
{"formula": "Fe3Ir5", "space_group": "Cmmm", "property": "magnetic moments under pressure", "method": {"name": "r²SCAN, from cells of slightly less and more volume with the shape and atoms relaxed, at 0 K", "program": "dft", "known_error": "In our tests of r²SCAN on three strongly magnetic metals, the net moment's fall with pressure was within 12% of the measured one in two of them, but three times too small in YFe₂, and in 29 crystals whose d ln m/d ln V was 1 or more, another meta-GGA found no magnetic order in half, and typically differed by a factor of two in the rest."}, "notes": ["The values leave out spin–orbit coupling.", "The remaining notes are on the crystal's structure and ground state.", "r²SCAN puts the magnetic metals Cr, Fe and Co too low in energy beside many of their compounds, so one that has been made can seem unstable, most of all where that element is among its competing phases.", "r²SCAN can give a metal moments that are too large, or that the real one lacks, and can choose the wrong order."], "structure": {"cell": {"a": 7.229, "b": 7.791, "c": 3.857}, "sites": [["Fe", "2a", 0, 0, 0], ["Fe", "4j", 0, 0.2617, 0.5], ["Ir", "2b", 0.5, 0, 0], ["Ir", "4e", 0.25, 0.25, 0], ["Ir", "4h", 0.2377, 0, 0.5]], "relaxed_in": "r²SCAN", "starting_structure": "a calculated one from the Alexandria database"}, "values": {"log_moment_slope_with_log_volume": 0.74, "hydrostatic_bulk_modulus_GPa": 275}, "ground_state": {"method": "r²SCAN", "program": "dft", "energy_above_hull_meV_per_atom": 42, "magnetic_order": "antiferromagnetic"}, "notes_on_the_results": {"notes": ["With 2% less and more volume (steps of 0.02 in ln V), and the shape and atoms relaxed, in the same magnetic order, the pressure changes by +5.75 and −5.24 GPa, which is a bulk modulus of 275 GPa. Each 1% of volume changes a by 0.31%, b by 0.34% and c by 0.35%.", "The integral of the spin density's size, which is 1.35 μB per atom, changes by −1.52% when squeezed and by +1.44% when stretched, so d ln m/d ln V is 0.74."]}, "run_times": {"this_property": ["r²SCAN relaxation in a fixed cell, 7 runs (16 atoms, 448 k-points, spin-polarised): from 43 s (1 step) to 79 s (3 steps) on 16 vCPUs (AMD EPYC), summing to 7.5 min."]}}